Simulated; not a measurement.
{"formula": "Mg3ZnSe4", "space_group": "P-43m", "property": "surface energy and band edges", "of": {"face": "(3 3 1)", "terminations": ["4 Se, with Mg3Zn at 0.34 Å beneath it as cut", "Mg3Zn, with 4 Se at 0.34 Å beneath it as cut"]}, "method": {"name": "r²SCAN+rVV10 on a slab", "program": "dft"}, "notes": ["The cut breaks 6.0 Mg–Se (2.56 Å) and 2.0 Zn–Se (2.47 Å) bonds per nm², for the two new faces together.", "The slab's two sides differ, so its energy and stress are their means, and any pair of numbers is in the order of the terminations.", "The slab is bare and stoichiometric. A learned potential (PET-OMat) chose its cut.", "The remaining notes are on the crystal's structure and ground state.", "The gap in r²SCAN+rVV10 is typically 20 to 30% too narrow, by our tests."], "caution": "Some of these results are doubtful; see the notes after them.", "values": {"mean_surface_energy_J_per_m2": null, "ionisation_energy_eV": null, "electron_affinity_eV": null}, "structure": {"cell": {"a": 5.857}, "sites": [["Mg", "3c", 0, 0.5, 0.5], ["Zn", "1a", 0, 0, 0], ["Se", "4e", 0.2434, 0.2434, 0.2434]], "relaxed_in": "r²SCAN+rVV10", "starting_structure": "a calculated one from the Alexandria database", "slab": {"atoms": 96, "thickness_A": 16.1, "surface_cell": {"a": 8.28, "b": 18.52, "gamma": 77.1}}}, "ground_state": {"method": "r²SCAN+rVV10", "program": "dft", "energy_above_hull_meV_per_atom": 31, "magnetic_order": "none"}, "notes_on_the_results": {"notes": ["As cut, the slab has an electric field inside, from a polar cut or from charge that passes between its sides, and it wasn't relaxed. Another termination of this face needn't have one. Such a field tilts a slab's levels, and makes its energy depend on its thickness. So its figures are unreliable, and none is given as a value."], "on_the_method": {"known_error": "None applies, since it gives no value."}}, "run_times": {"this_property": ["The learned potential PET-OMat, first guess at the structure, which DFT may not use (8 atoms): 7 s on 4 vCPUs (Intel Xeon).", "The learned potential PET-OMat, screening and relaxations of candidate slabs, 4 runs (at most 128 atoms): from 54 s (1 face) to 3.5 min (9 faces) on 16 vCPUs, summing to 6.7 min.", "r²SCAN+rVV10 single point, 14 runs: from 14 s (32 atoms, 16 k-points, cell with vacuum) to 7.1 min (96 atoms, 21 k-points, cell with vacuum) on 16 vCPUs (AMD EPYC), summing to 27 min.", "r²SCAN+rVV10 single point, 9 runs: from 11 s (8 atoms, 162 k-points) to 1.8 min (8 atoms, 1,176 k-points) on 4 vCPUs, summing to 5.5 min.", "r²SCAN+rVV10 relaxation in a fixed cell (24 atoms, 6 k-points, cell with vacuum, 4 steps): 37 s on 4 vCPUs (AMD EPYC 9R45).", "r²SCAN+rVV10 relaxation in a fixed cell, 5 runs (cell with vacuum): from 13 s (24 atoms, 9 k-points, 5 steps) to 2.6 min (64 atoms, 4 k-points, 13 steps) on 16 vCPUs (AMD EPYC), summing to 4.1 min.", "r²SCAN+rVV10 single point with band energies, 3 runs (cell with vacuum): from 27 s (32 atoms, 16 k-points, bands at 20 k-points) to 4.4 min (64 atoms, 6 k-points, bands at 17 k-points) on 16 vCPUs (AMD EPYC), summing to 5.9 min.", "r²SCAN+rVV10 single point with band energies, 2 runs (8 atoms, bands at 1 k-point): 6 s (32 k-points) and 7 s (54 k-points) on 4 vCPUs (AMD EPYC).", "HSE06 single point (8 atoms, 54 k-points): 16 s on 16 vCPUs (AMD EPYC).", "HSE06 single point, 3 runs (cell with vacuum): from 3.6 min (24 atoms, 9 k-points) to 22 min (40 atoms, 4 k-points) on 16 vCPUs (AMD EPYC), summing to 32 min.", "Together these used 21 vCPU-hours.", "These runs were for 6 cuts of its faces together."]}}